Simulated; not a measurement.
{"material": "amorphous Ta₂O₅ on monolayer MoSe₂", "family": "amorphous insulators on monolayer channels", "design": {"channel": "MoSe2", "host": "Ta", "guest": null, "share": 0.5, "nitrogen": 0}, "what": "one periodic stack of amorphous Ta₂O₅ and monolayer MoSe₂, with two interfaces", "formula": "Mo12Ta34H8O89Se24", "method": "A stack is periodic, with one perfect trigonal prismatic sheet of 12 formula units between the two faces of a film of the insulator. The film was melted and quenched alone by the learned potential PET-MAD, with every mass set to 25 u, and four hydrogens on each face, which extra anions balance (two H₂O in an oxide). Restraints kept it within 21 Å, the anions apart, and each hydrogen on an anion near its face. That potential, with D3's dispersion, laid the sheet on the film and set the stack's height. Then r²SCAN+rVV10 relaxed its atoms for up to about eight steps at Γ, and r²SCAN at one other k-point lined up the sheet and the film's middle by the potentials at their atoms. The insulator's edges are medians over 6 cells of the glass alone, which PET-MAD quenched and r²SCAN relaxed. They are from PBE0 with 1/ε∞ of exact exchange, in one snapshot of PET-MAD's zero-point and 300 K vibrations. The sheet is cut from the 2H crystal, as r²SCAN+rVV10 relaxes that. Its edges are the free sheet's in HSE06, each moved as spin–orbit coupling moves r²SCAN's. The code is our DFT code, but for the crystal, the spin–orbit shifts and the glass's ε∞, which are VASP's.", "check_against_measurements": {"summary": "This method failed its check, against 20 barriers for holes by photoemission on MoS₂ and WS₂ of one or more layers. A change of insulator was 1.31 eV off (root mean square), where 0.5 was allowed and predicting no change gives 1.28. The values were 1.0 eV off, and the worst, one each of TiO₂ and ZnO, 2.5 eV. Three changes of channel on silica were 0.95 eV off, against 0.57. Six conduction edges by internal photoemission were from 0.4 eV too low to 1.4 eV too high. These figures are from before hydrogen was tethered to the anions in the melt. The channel's gap, which the barrier for electrons subtracts, is unchecked, as are the density, the permittivity and the bonds.", "properties": {}}, "caveats": ["The barriers rest on the dipoles of the film's faces, which the potential and the assumed amount of hydrogen set, and the standard errors leave that out. The potential feels no long-range field, and nothing keeps a film unpolarised. So a stack's barriers are for the film's middle, between faces whose own can differ by 2 eV. An insulator that is grown on a sheet may meet it quite differently, and its screening of the sheet's gap isn't included.", "A stack has a gap if r²SCAN gives it over 0.3 eV at its one k-point. The others are averaged in, and the mean is unsound if they are the majority.", "By our own rule, a cell is partly crystallised if its cations' strongest Bragg peak is over half a perfect crystal's. Glassy ones have 0.15 to 0.4 of it, and some lie between.", "The hybrid's gaps of these glasses can miss those of real films by about 2 eV either way. Silica's is 9.9 eV against a measured 8.9 (Afanas'ev and Stesmans, 2000).", "The quick quench leaves defects in some films, such as molecules of water, or silicon with under four anions."], "this_stack": {"electron_barrier_ev": 0.844, "hole_barrier_ev": 3.036, "r2scan_gap_at_one_k_point_ev": 1.922}, "mean_of_all_stacks": {"electron_barrier_ev": 0.66, "hole_barrier_ev": 3.221, "percent_with_a_gap": 100.0}, "partly_crystallised": false, "strongest_bragg_peak_of_the_cations": 0.207, "closest_pair_across_without_hydrogen": {"atoms": "Se–O", "angstrom": 3.07}, "hydrogens_on_no_anion": 0, "oxygens_with_two_or_more_hydrogens": 0, "quench_ps": 13.8, "structure_from_learned_potential": {"lattice_angstrom": [[11.46, 0.0, 0.0], [-5.73, 9.924, 0.0], [0.0, 0.0, 26.904]], "sites_fractional": [["Mo", 0.1703, 0.6633, 0.056], ["Se", 0.8385, 0.3301, 0.9947], ["Se", 0.8372, 0.3298, 0.117], ["Mo", 0.3358, 0.9952, 0.0566], ["Se", 0.0036, 0.6631, 0.9942], ["Se", 0.0027, 0.6625, 0.1173], ["Mo", 0.1705, 0.1633, 0.0564], ["Se", 0.8367, 0.83, 0.9941], ["Se", 0.8357, 0.8293, 0.1169], ["Mo", 0.3368, 0.4966, 0.056], ["Se", 0.0043, 0.1634, 0.9944], ["Se", 0.0037, 0.1631, 0.1176], ["Mo", 0.5029, 0.8297, 0.0557], ["Se", 0.1704, 0.4966, 0.9945], ["Se", 0.1703, 0.4969, 0.1175], ["Mo", 0.5021, 0.3295, 0.0559], ["Se", 0.1705, 0.9966, 0.9948], ["Se", 0.1694, 0.9961, 0.1181], ["Mo", 0.6688, 0.6637, 0.0554], ["Se", 0.3357, 0.3298, 0.9946], ["Se", 0.337, 0.3301, 0.1178], ["Mo", 0.8368, 0.9968, 0.0559], ["Se", 0.5024, 0.663, 0.9939], ["Se", 0.5033, 0.6635, 0.1173], ["Mo", 0.6706, 0.163, 0.0558], ["Se", 0.3363, 0.8299, 0.9944], ["Se", 0.3365, 0.8291, 0.1177], ["Mo", 0.837, 0.4962, 0.0556], ["Se", 0.5015, 0.1614, 0.9955], ["Se", 0.5039, 0.1636, 0.1174], ["Mo", 0.0035, 0.8298, 0.056], ["Se", 0.6693, 0.4963, 0.9943], ["Se", 0.6695, 0.4978, 0.1161], ["Mo", 0.0045, 0.33, 0.0561], ["Se", 0.6702, 0.9965, 0.9941], ["Se", 0.67, 0.9965, 0.1171], ["Ta", 0.9049, 0.2146, 0.7052], ["O", 0.1391, 0.9427, 0.5243], ["O", 0.7559, 0.0152, 0.7117], ["Ta", 0.4309, 0.7683, 0.5237], ["Ta", 0.8387, 0.6008, 0.8035], ["O", 0.3905, 0.4116, 0.32], ["Ta", 0.3587, 0.6484, 0.8184], ["Ta", 0.0608, 0.7052, 0.3837], ["O", 0.7196, 0.3787, 0.2172], ["O", 0.9546, 0.9456, 0.468], ["Ta", 0.5791, 0.1992, 0.7285], ["O", 0.4394, 0.1248, 0.8696], ["Ta", 0.4559, 0.9864, 0.8381], ["O", 0.783, 0.288, 0.3067], ["O", 0.8168, 0.0745, 0.4384], ["O", 0.6377, 0.0567, 0.8621], ["Ta", 0.9477, 0.8021, 0.5048], ["O", 0.9302, 0.7815, 0.8286], ["O", 0.455, 0.7696, 0.6676], ["O", 0.6142, 0.0862, 0.2349], ["O", 0.8284, 0.0875, 0.2314], ["O", 0.4858, 0.6481, 0.5527], ["O", 0.7508, 0.2361, 0.7311], ["O", 0.9635, 0.9172, 0.2359], ["O", 0.2267, 0.4169, 0.3842], ["O", 0.1273, 0.0476, 0.8332], ["O", 0.0654, 0.2347, 0.7291], ["O", 0.3382, 0.6129, 0.4718], ["O", 0.7284, 0.2295, 0.409], ["O", 0.1758, 0.6145, 0.8252], ["O", 0.442, 0.2013, 0.2373], ["O", 0.0066, 0.6891, 0.5447], ["O", 0.2741, 0.2366, 0.6954], ["O", 0.2416, 0.4973, 0.7668], ["O", 0.5132, 0.5218, 0.6323], ["Ta", 0.2609, 0.6848, 0.649], ["O", 0.0863, 0.3193, 0.4644], ["O", 0.6716, 0.7304, 0.6962], ["O", 0.6771, 0.3102, 0.9013], ["O", 0.0516, 0.3845, 0.5686], ["O", 0.0928, 0.2095, 0.2928], ["O", 0.7359, 0.5778, 0.7483], ["O", 0.1546, 0.611, 0.391], ["O", 0.291, 0.1581, 0.3484], ["O", 0.8925, 0.5279, 0.3761], ["O", 0.5975, 0.3924, 0.3932], ["O", 0.6909, 0.1728, 0.5106], ["O", 0.2523, 0.8949, 0.8234], ["Ta", 0.8652, 0.7634, 0.2829], ["O", 0.6459, 0.4067, 0.3071], ["O", 0.5178, 0.1447, 0.3333], ["O", 0.6682, 0.3807, 0.4824], ["O", 0.5808, 0.5945, 0.3995], ["O", 0.4885, 0.905, 0.5739], ["O", 0.9017, 0.4771, 0.8033], ["O", 0.0482, 0.8623, 0.6506], ["O", 0.4772, 0.0312, 0.4283], ["Ta", 0.0716, 0.2373, 0.587], ["Ta", 0.1833, 0.5013, 0.4392], ["O", 0.0837, 0.1512, 0.3964], ["Ta", 0.212, 0.2681, 0.3481], ["O", 0.3943, 0.552, 0.86], ["O", 0.0268, 0.702, 0.7638], ["Ta", 0.9396, 0.0504, 0.2675], ["Ta", 0.744, 0.3538, 0.3612], ["O", 0.5515, 0.2834, 0.7878], ["O", 0.8513, 0.4378, 0.5646], ["O", 0.5703, 0.8893, 0.4804], ["Ta", 0.6232, 0.5044, 0.4549], ["O", 0.2425, 0.4842, 0.6606], ["Ta", 0.6766, 0.3171, 0.5495], ["O", 0.3196, 0.0881, 0.6258], ["O", 0.6952, 0.5088, 0.8493], ["O", 0.2908, 0.0804, 0.4378], ["O", 0.3059, 0.8261, 0.4953], ["Ta", 0.0738, 0.5579, 0.7653], ["O", 0.2666, 0.338, 0.575], ["Ta", 0.1074, 0.8966, 0.7974], ["Ta", 0.2987, 0.9854, 0.4944], ["O", 0.9773, 0.7661, 0.3319], ["Ta", 0.3649, 0.0539, 0.3761], ["Ta", 0.1822, 0.06, 0.6685], ["O", 0.5666, 0.3905, 0.5693], ["O", 0.6811, 0.6605, 0.3014], ["O", 0.4973, 0.0343, 0.7725], ["O", 0.7785, 0.66, 0.477], ["O", 0.9325, 0.2187, 0.638], ["O", 0.786, 0.5977, 0.6474], ["O", 0.5094, 0.7598, 0.7711], ["O", 0.8482, 0.9277, 0.3152], ["Ta", 0.4506, 0.0309, 0.6099], ["Ta", 0.6012, 0.8347, 0.7118], ["O", 0.0732, 0.1029, 0.6298], ["Ta", 0.4508, 0.469, 0.5673], ["O", 0.8581, 0.6333, 0.2408], ["O", 0.2957, 0.8549, 0.6333], ["O", 0.2508, 0.6462, 0.5717], ["Ta", 0.2618, 0.3958, 0.7142], ["Ta", 0.9889, 0.1256, 0.4574], ["O", 0.0561, 0.6186, 0.6266], ["O", 0.9967, 0.1332, 0.5321], ["O", 0.4127, 0.3495, 0.8747], ["Ta", 0.6514, 0.0751, 0.4544], ["O", 0.1558, 0.9805, 0.7346], ["O", 0.0699, 0.535, 0.4851], ["Ta", 0.0569, 0.547, 0.5539], ["O", 0.4512, 0.4815, 0.7266], ["O", 0.4748, 0.459, 0.4936], ["O", 0.4162, 0.81, 0.8566], ["O", 0.0395, 0.7608, 0.4437], ["O", 0.2342, 0.875, 0.3631], ["Ta", 0.5672, 0.5026, 0.3398], ["O", 0.8772, 0.7957, 0.5684], ["O", 0.5849, 0.3456, 0.6909], ["O", 0.9895, 0.4078, 0.7212], ["O", 0.4275, 0.0956, 0.5399], ["Ta", 0.5516, 0.3214, 0.8554], ["Ta", 0.9464, 0.7098, 0.6154], ["O", 0.2017, 0.673, 0.714], ["Ta", 0.5944, 0.2349, 0.264], ["Ta", 0.6169, 0.527, 0.6899], ["O", 0.625, 0.1899, 0.6023], ["O", 0.5027, 0.063, 0.6789], ["H", 0.6733, 0.3912, 0.1895], ["H", 0.5495, 0.0285, 0.2105], ["H", 0.81, 0.5335, 0.2324], ["H", 0.7357, 0.0871, 0.2323], ["H", 0.6433, 0.222, 0.9156], ["H", 0.2024, 0.1251, 0.8481], ["H", 0.4034, 0.4345, 0.8705], ["H", 0.7098, 0.1486, 0.8603]]}, "structure_after_r2scan": {"lattice_angstrom": [[11.46, 0.0, 0.0], [-5.73, 9.924, 0.0], [0.0, 0.0, 26.904]], "sites_fractional": [["Mo", 0.1637, 0.6403, 0.0553], ["Se", 0.8336, 0.307, 0.9941], ["Se", 0.8315, 0.3071, 0.1173], ["Mo", 0.3299, 0.9728, 0.0556], ["Se", 0.9972, 0.6403, 0.9932], ["Se", 0.9968, 0.6397, 0.1171], ["Mo", 0.1642, 0.1399, 0.056], ["Se", 0.831, 0.8082, 0.9933], ["Se", 0.8299, 0.8064, 0.1171], ["Mo", 0.331, 0.4738, 0.0554], ["Se", 0.9979, 0.1402, 0.9942], ["Se", 0.998, 0.1398, 0.1179], ["Mo", 0.4969, 0.807, 0.0551], ["Se", 0.164, 0.4734, 0.9937], ["Se", 0.1651, 0.4745, 0.1174], ["Mo", 0.4962, 0.3067, 0.055], ["Se", 0.1637, 0.9735, 0.9937], ["Se", 0.1635, 0.9725, 0.1175], ["Mo", 0.6635, 0.6421, 0.0548], ["Se", 0.329, 0.3062, 0.9938], ["Se", 0.3312, 0.3074, 0.1175], ["Mo", 0.8308, 0.9737, 0.0558], ["Se", 0.4965, 0.6406, 0.993], ["Se", 0.4973, 0.6411, 0.117], ["Mo", 0.665, 0.1405, 0.0555], ["Se", 0.33, 0.8069, 0.9934], ["Se", 0.3304, 0.8068, 0.1172], ["Mo", 0.8312, 0.4734, 0.055], ["Se", 0.4965, 0.139, 0.9942], ["Se", 0.4974, 0.1405, 0.1169], ["Mo", 0.9968, 0.8065, 0.0554], ["Se", 0.6637, 0.4747, 0.9935], ["Se", 0.6632, 0.4751, 0.1153], ["Mo", 0.9985, 0.3069, 0.0561], ["Se", 0.6646, 0.9738, 0.9936], ["Se", 0.6632, 0.9732, 0.1172], ["Ta", 0.9064, 0.2214, 0.7038], ["O", 0.1446, 0.9478, 0.5212], ["O", 0.7587, 0.0258, 0.7126], ["Ta", 0.4301, 0.7741, 0.5243], ["Ta", 0.8446, 0.6108, 0.8038], ["O", 0.3922, 0.421, 0.3208], ["Ta", 0.3611, 0.6547, 0.8197], ["Ta", 0.0606, 0.7109, 0.3824], ["O", 0.7153, 0.3747, 0.2181], ["O", 0.9537, 0.9502, 0.4671], ["Ta", 0.5811, 0.2106, 0.7279], ["O", 0.4472, 0.1291, 0.8673], ["Ta", 0.4687, 0.9934, 0.8371], ["O", 0.7834, 0.2921, 0.3084], ["O", 0.8153, 0.0781, 0.4384], ["O", 0.6466, 0.06, 0.8637], ["Ta", 0.9514, 0.8098, 0.5042], ["O", 0.941, 0.7898, 0.8293], ["O", 0.4558, 0.7828, 0.6678], ["O", 0.6041, 0.0812, 0.2393], ["O", 0.8217, 0.0879, 0.2322], ["O", 0.4868, 0.6564, 0.5533], ["O", 0.7535, 0.2503, 0.7238], ["O", 0.9597, 0.9181, 0.2335], ["O", 0.2235, 0.4219, 0.3839], ["O", 0.1444, 0.054, 0.8343], ["O", 0.0679, 0.2403, 0.7276], ["O", 0.3359, 0.6166, 0.4724], ["O", 0.7276, 0.2352, 0.4115], ["O", 0.1773, 0.62, 0.8261], ["O", 0.4362, 0.2, 0.2421], ["O", 0.0083, 0.6962, 0.5449], ["O", 0.2796, 0.2474, 0.6933], ["O", 0.2438, 0.5059, 0.7666], ["O", 0.5168, 0.5335, 0.6325], ["Ta", 0.2624, 0.6936, 0.6489], ["O", 0.0807, 0.3246, 0.4628], ["O", 0.6707, 0.7417, 0.6969], ["O", 0.6848, 0.3153, 0.9005], ["O", 0.0535, 0.3906, 0.5674], ["O", 0.0946, 0.2154, 0.2915], ["O", 0.7401, 0.5911, 0.7489], ["O", 0.1569, 0.6192, 0.3901], ["O", 0.2924, 0.1662, 0.3476], ["O", 0.892, 0.5326, 0.3767], ["O", 0.5984, 0.3991, 0.394], ["O", 0.6946, 0.1759, 0.513], ["O", 0.2682, 0.9044, 0.8156], ["Ta", 0.8671, 0.7662, 0.2804], ["O", 0.6457, 0.411, 0.308], ["O", 0.5255, 0.1578, 0.338], ["O", 0.6598, 0.3774, 0.4836], ["O", 0.5827, 0.5995, 0.4008], ["O", 0.4836, 0.9107, 0.5739], ["O", 0.9054, 0.4848, 0.8031], ["O", 0.0506, 0.8709, 0.6501], ["O", 0.4737, 0.0397, 0.4326], ["Ta", 0.0732, 0.2436, 0.5863], ["Ta", 0.1816, 0.5085, 0.4389], ["O", 0.0845, 0.1579, 0.3956], ["Ta", 0.2116, 0.2755, 0.3469], ["O", 0.3963, 0.5542, 0.859], ["O", 0.0307, 0.709, 0.7626], ["Ta", 0.9411, 0.0556, 0.265], ["Ta", 0.7422, 0.357, 0.3624], ["O", 0.5556, 0.2926, 0.7874], ["O", 0.8503, 0.4428, 0.5645], ["O", 0.5697, 0.8938, 0.481], ["Ta", 0.6245, 0.5092, 0.4561], ["O", 0.2457, 0.4945, 0.6605], ["Ta", 0.6742, 0.3199, 0.5509], ["O", 0.3138, 0.0959, 0.6215], ["O", 0.7016, 0.5157, 0.8493], ["O", 0.2923, 0.0938, 0.4379], ["O", 0.3055, 0.8313, 0.4949], ["Ta", 0.0776, 0.5647, 0.7657], ["O", 0.2675, 0.344, 0.5758], ["Ta", 0.1169, 0.9045, 0.7962], ["Ta", 0.3081, 0.9956, 0.4928], ["O", 0.9823, 0.7693, 0.3286], ["Ta", 0.3648, 0.0639, 0.3772], ["Ta", 0.1831, 0.0696, 0.6679], ["O", 0.5656, 0.3953, 0.5707], ["O", 0.6847, 0.6678, 0.3023], ["O", 0.5231, 0.0471, 0.7724], ["O", 0.781, 0.6615, 0.479], ["O", 0.9332, 0.2276, 0.6367], ["O", 0.7865, 0.609, 0.6472], ["O", 0.5078, 0.7672, 0.7713], ["O", 0.8559, 0.9362, 0.3139], ["Ta", 0.4451, 0.0377, 0.6105], ["Ta", 0.6012, 0.8464, 0.7127], ["O", 0.0704, 0.1093, 0.6305], ["Ta", 0.4521, 0.4766, 0.5686], ["O", 0.8534, 0.6316, 0.2397], ["O", 0.291, 0.8625, 0.633], ["O", 0.2502, 0.6525, 0.5718], ["Ta", 0.2618, 0.4034, 0.714], ["Ta", 0.9887, 0.1312, 0.4564], ["O", 0.0566, 0.6242, 0.6267], ["O", 0.0028, 0.1394, 0.5309], ["O", 0.4228, 0.3567, 0.8785], ["Ta", 0.6517, 0.0807, 0.4563], ["O", 0.155, 0.991, 0.7338], ["O", 0.0684, 0.5418, 0.4849], ["Ta", 0.0563, 0.5528, 0.554], ["O", 0.4518, 0.4903, 0.7264], ["O", 0.4768, 0.4671, 0.4949], ["O", 0.4195, 0.8156, 0.8583], ["O", 0.0363, 0.7651, 0.4422], ["O", 0.2366, 0.8845, 0.3646], ["Ta", 0.5693, 0.5099, 0.3404], ["O", 0.883, 0.8075, 0.5679], ["O", 0.5875, 0.3592, 0.691], ["O", 0.9951, 0.4147, 0.7217], ["O", 0.4324, 0.1061, 0.5394], ["Ta", 0.5591, 0.3285, 0.8561], ["Ta", 0.948, 0.7183, 0.6154], ["O", 0.2046, 0.6809, 0.7139], ["Ta", 0.5919, 0.2368, 0.2654], ["Ta", 0.6195, 0.5392, 0.6912], ["O", 0.6235, 0.1942, 0.6044], ["O", 0.4856, 0.0717, 0.6804], ["H", 0.6734, 0.383, 0.188], ["H", 0.5377, 0.0211, 0.2158], ["H", 0.8056, 0.5321, 0.2316], ["H", 0.7286, 0.0836, 0.2347], ["H", 0.6513, 0.2282, 0.9159], ["H", 0.2157, 0.1231, 0.854], ["H", 0.4099, 0.4381, 0.8727], ["H", 0.7244, 0.1487, 0.8624]]}, "definitions": "The barrier for holes is the channel's valence edge less the insulator's, and that for electrons is the insulator's conduction edge less the channel's. By our own rule, the glass's valence edge passes over one filled level for every 20 anions, which in oxides usually puts it 0.2 to 0.7 eV under the highest, and with nitrogen can put it further. Its conduction edge passes over up to as many empty levels that are spread over fewer than ten atoms.", "run_times": ["r²SCAN and HSE06 on the channel in our DFT code, 2 runs (3 to 12 atoms): 10 to 58 s each on 16 vCPUs (AMD EPYC).", "melt, quench and vibrations of the glass with PET-MAD, 6 runs (98 atoms): 900 to 1,981 s each on 4 vCPUs (AMD EPYC, Intel Xeon).", "r²SCAN relaxation of the glass in our DFT code, 6 runs (98 atoms): 135 to 507 s each on 16 vCPUs (AMD EPYC, Intel Xeon).", "levels of the glass in our DFT code, once with HSE06 and twice with dielectric-dependent PBE0, 6 runs (98 atoms): 205 to 414 s each on 16 vCPUs (AMD EPYC).", "melt and quench of the film with PET-MAD, 16 runs (131 atoms): 1,099 to 2,170 s each on 4 vCPUs (AMD EPYC, Intel Xeon).", "relaxation of the sheet on the film with PET-MAD and D3, 16 runs (167 atoms): 329 to 909 s each on 4 vCPUs (AMD EPYC, Intel Xeon).", "r²SCAN+rVV10 relaxation of the stack in our DFT code, 16 runs (167 atoms): 90 to 178 s each on 16 vCPUs (AMD EPYC)."]}